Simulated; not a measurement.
{"film": "amorphous Y₂Si₂O₇", "guest": "Zn", "method": "Plane-wave PAW DFT in our DFT code, at Γ, in fixed periodic cells with one added atom of the guest. Many starts were proposed by a learned potential, and r²SCAN found every structure here, with a cutoff of 330 eV, coarse grids and a held total spin. Energies are single points at those structures, with a free spin and the program's search for lower electronic states, in r²SCAN, r²SCAN+rVV10 and PBEsol at 570 eV, and in HSE06 and DD-PBE0 at 510 eV. (The cutoffs are smooth, and the program's warnings quote their upper ends, 10% higher.) Another method may prefer another site, spin or path than r²SCAN's. DD-PBE0 is PBE0 with 1/ε∞ of exact exchange, here 0.32. A full shell with a wide gap was tested for a magnetic state only in r²SCAN. There is no spin–orbit coupling, and no thermal or zero-point term. A cell's highest filled and lowest empty Kohn–Sham levels are given where they lie at the guest, shifted for its images, which can put them outside the gap.", "cells": "The film is modelled by 5 periodic cells, with no surface, which were chosen from 8 for a low energy and a wide gap. They were quenched from the melt, with springs to keep hot anions from pairing: 5 by the learned potential NEP89, under 1 GPa, at a median of about 9 K/ps. The learned potential PET-MAD-S 1.6 then annealed each briefly and kept whichever of 210 or more local disturbances lowered it, and r²SCAN+rVV10 relaxed it to zero stress. This record uses 2 of them.", "check_against_measurements": "We found no measured energy of solution or charge level to check these against. Ten ions' bonds in silica, two silicate glasses and As₂Se₃ were a mean of 3.7% from those in X-ray absorption, and mostly too long, which missed our mark of 3%. The measured ions have compensating charges nearby, which these lack, and six are in a glass of another composition.", "known_errors": "Cells scatter by a median 0.14 eV, and in 10 trials another seed's first search moved the stablest energy by a mean of 0.15 eV (each about 6% of a typical one), and at worst by 0.65 eV. In cells four times as large, 9 energies at charge +1 moved by a mean of 0.02 eV (about 1%), 16 at +2 by 0.10 eV (2%), and 10 at higher charges by 0.25 eV (5%), and at worst by 0.53 eV. About a tenth of charged sites have a potential that is centred away from the guest, and can be further off. VASP's r²SCAN, at the same structures, differed from 21 energies of solution by a mean of 0.04 eV (1.5%). A search twice as hard found a site over 0.1 eV lower for 16 of 81 charges, and ended that much higher for 3. Real films have rarer and deeper sites, and other defects, than a few small cells do, and their density may differ.", "film_alone": {"atoms_in_a_cell": {"O": 70, "Si": 20, "Y": 20}, "density_g_per_cm3": 4.04, "r²SCAN_permittivity_at_Γ_as_a_median_of_three_cells": {"static": 10.99, "optical": 3.09}, "gap_at_Γ_eV": {"r²SCAN": 4.9, "r²SCAN+rVV10": 4.79, "PBEsol": 4.26, "HSE06": 6.02, "DD-PBE0": 7.46}}, "definitions": "An energy of solution is that of moving one atom from its own crystal (hcp Zn, relaxed in each semilocal method on a dense mesh), or from the vacuum, to the lowest site found in a cell. Any electrons go to or from the middle of that method's gap. A real contact sets another Fermi level, and each eV higher adds the charge × 1 eV, so a negative energy needn't mean that the metal dissolves. A charge is the whole cell's, and needn't be the guest's oxidation state. Its images are corrected by Kumagai and Oba's scheme. Charges from 0 to +2 were tried. A learned potential relaxed over 100 starts in a cell, in its voids and its bonds, and at each charge r²SCAN relaxed the lowest few and some others. In cell 1 r²SCAN also started from low sites found there for Ag and W. In cell 2 r²SCAN also started from low sites found there for Rh, Ti and Ni. The guest replaces no atom, so a slow reaction with the film could end lower. A charge has values only if r²SCAN leaves no loose electron, hole or spin in the film in at least half of the cells, though the film's own bonds may take up or give a pair of electrons. A level under 0 or over the gap lies in a band. Two of the film's atoms count as bonded up to 0.33 Å over their covalent radii's sum, unless both are Si, Ge, B or P and they share two or more N, O or C neighbours. A bond is listed as broken or made only if their distance also changes by over 0.5 Å, and a metal's contacts with metals, Si or Ge aren't listed.", "stablest_charge_at_mid-gap": {"r²SCAN": "+2", "r²SCAN+rVV10": "+2", "PBEsol": "+2", "HSE06": "+2", "DD-PBE0": "+2"}, "its_mean_energy_of_solution_eV": {"from_its_crystal": {"r²SCAN+rVV10": -1.31, "PBEsol": -0.83}, "from_the_free_atom": {"r²SCAN+rVV10": -2.99, "PBEsol": -2.42, "HSE06": -2.69, "DD-PBE0": -3.04}}, "mean_charge_levels_over_the_valence_edge_eV": {"r²SCAN": {"+2/0": 3.8}, "r²SCAN+rVV10": {"+2/0": 3.78}, "PBEsol": {"+2/0": 3.33}, "HSE06": {"+2/0": 4.63}, "DD-PBE0": {"+2/0": 5.51}}, "methods_agree_on": {"the_stablest_charge": true, "the_sign_from_its_crystal": true, "the_sign_from_the_free_atom": true}, "by_charge": {"0": {"mean_from_its_crystal_eV": {"r²SCAN": 1.6, "r²SCAN+rVV10": 1.45, "PBEsol": 1.56}, "mean_from_the_free_atom_eV": {"r²SCAN": 0.12, "r²SCAN+rVV10": -0.23, "PBEsol": -0.02, "HSE06": 0.55, "DD-PBE0": 0.52}, "r²SCAN_lowest_sites": {"cell 1": {"from_its_crystal_eV": 1.5, "film's_bonds_changed": "none", "neighbours_Å": "O 2.21", "guest's_Bader_charge_e": 0.15, "cell's_moment_μB": 0, "highest_filled_level": {"over_the_film's_valence_edge_eV": 2.42, "share_on_the_guest": 0.56}, "atoms_within_3.6_Å_of_the_guest_xyz": "O -1.41 1.70 -0.01; Si 0.37 -1.71 2.39; O 0.90 1.82 -2.18; O -1.24 -1.69 2.14; O -1.45 0.19 -2.66; O 1.61 -0.91 -2.49; O 0.98 -0.31 2.97; O 1.16 -2.64 1.27; O 2.87 1.39 0.71; O -2.86 -1.35 -0.84; O 0.81 3.03 1.11; Si -2.12 2.22 1.32; O -1.77 1.25 2.56; Si -2.32 -1.10 -2.33; Y 2.97 0.57 -1.71; Y -1.54 2.34 -2.10"}, "cell 2": {"from_its_crystal_eV": 1.7, "film's_bonds_changed": "none", "neighbours_Å": "O 2.29, O 2.40, Y 2.91", "guest's_Bader_charge_e": 0.14, "cell's_moment_μB": 0, "highest_filled_level": {"over_the_film's_valence_edge_eV": 1.73, "share_on_the_guest": 0.56}, "atoms_within_3.6_Å_of_the_guest_xyz": "O -0.47 -1.68 -1.49; O 1.82 -1.53 -0.30; O 0.08 2.49 -1.29; Si 0.80 -2.56 -0.99; Y -1.18 1.13 2.41; O 0.65 -0.13 2.88; O 1.23 0.53 -2.65; O -3.22 -0.60 0.03; O -0.70 3.04 1.24; O 3.12 0.08 1.40; Si 0.28 3.42 0.06; Si 0.42 1.99 -2.79; Y -2.25 -2.66 -0.39; Si 2.22 0.23 2.76; O -2.92 1.79 1.11"}}}, "+2": {"mean_from_its_crystal_eV": {"r²SCAN+rVV10": -1.31, "PBEsol": -0.83}, "mean_from_the_free_atom_eV": {"r²SCAN+rVV10": -2.99, "PBEsol": -2.42, "HSE06": -2.69, "DD-PBE0": -3.04}, "r²SCAN_lowest_sites": {"cell 1": {"from_its_crystal_eV": -0.8, "charge_correction_in_that_eV": 0.52, "film's_bonds_changed": {"broken": {"Y–O": 8, "Si–O": 1}, "made": {"Y–O": 5, "Si–O": 1}}, "neighbours_Å": "O 1.93, O 1.98, O 2.14, O 2.17, O 2.33", "guest's_Bader_charge_e": 1.33, "cell's_moment_μB": 0, "highest_filled_level": {"over_the_film's_valence_edge_eV": -0.35, "share_on_the_guest": 0.08}}, "cell 2": {"charge_correction_in_that_eV": 0.16, "film's_bonds_changed": {"broken": {"Y–O": 29, "Si–O": 1}, "made": {"Y–O": 26, "Si–O": 2}}, "neighbours_Å": "O 1.97, O 1.99, O 2.07, O 2.10, O 2.21", "guest's_Bader_charge_e": 1.39, "cell's_moment_μB": 0, "highest_filled_level": {"over_the_film's_valence_edge_eV": -0.28, "share_on_the_guest": 0.01}, "atoms_within_3.6_Å_of_the_guest_xyz": "O -0.33 1.90 -0.41; O 0.77 -1.01 1.53; O 1.57 -0.15 -1.34; O -1.30 -1.11 -1.23; O -1.78 0.43 1.24; O 0.27 1.96 2.17; Si 0.23 2.85 0.75; O 3.01 0.51 0.80; Si 3.03 0.42 -0.81; Si -1.35 1.07 2.67; Y -3.02 1.09 -0.49; Si 0.87 -0.77 3.13; Si -2.51 -2.16 -0.92; Y 2.86 -1.72 1.11; O -2.04 1.54 -2.41; Y -1.15 -0.31 -3.32"}}}}, "charges_with_no_value": {"+1": "In r²SCAN an electron lies in the film, away from the guest, in most or all of the cells."}, "notes_on_the_results": {"doubts": ["At charge +2 in cell 2, a site that was lower only by the film's own settling was passed over."]}, "run_times": ["the guest's starting places, by geometry alone, 2 runs: 11 to 13 s each on 4 vCPUs (AMD EPYC 9755).", "relaxations with a learned potential, and not DFT, 12 runs (111 atoms): 7 to 27 s each on one shared H100.", "relaxations at each charge, in r²SCAN at the searches' cutoff, in our DFT code, 2 runs (111 atoms): 50 to 54 s each on one H100.", "relaxations at each charge, in r²SCAN at the searches' cutoff, in our DFT code, 7 runs (111 atoms): 125 to 433 s each on 4 vCPUs (AMD EPYC 9755).", "relaxations of the film with the guest taken out, in r²SCAN at the searches' cutoff, in our DFT code, 9 runs (110 atoms): 161 to 464 s each on 4 vCPUs (AMD EPYC 9755).", "single points in r²SCAN, with the search for lower states, in our DFT code, 7 runs (110 atoms): 79 to 207 s each on 8 vCPUs (AMD EPYC 9755).", "single points in r²SCAN, then r²SCAN+rVV10, then PBEsol, with the search for lower states, in our DFT code, 8 runs (110 to 111 atoms): 135 to 346 s each on 8 vCPUs (AMD EPYC 9755, Intel Xeon).", "single points in HSE06, then DD-PBE0, with the search for lower states, in our DFT code, 2 runs (110 atoms): 15 to 20 s each on one H200.", "single points in HSE06, then DD-PBE0, with the search for lower states, in our DFT code, 6 runs (111 atoms): 17 to 30 s each on one H100.", "the free atom in r²SCAN, in our DFT code (1 atoms): 19 s on 8 vCPUs (AMD EPYC).", "the free atom in r²SCAN+rVV10, in our DFT code (1 atoms): 18 s on 8 vCPUs (AMD EPYC).", "the free atom in PBEsol, in our DFT code (1 atoms): 8 s on 8 vCPUs (AMD EPYC).", "the free atom in HSE06, in our DFT code (1 atoms): 29 s on 8 vCPUs (AMD EPYC).", "the free atom in DD-PBE0, in our DFT code (1 atoms): 52 s on 8 vCPUs (Intel Xeon).", "the guest's own crystal, relaxed in r²SCAN, in our DFT code (2 atoms): 11 s on 8 vCPUs (AMD EPYC).", "the guest's own crystal, relaxed in r²SCAN+rVV10, in our DFT code (2 atoms): 12 s on 8 vCPUs (AMD EPYC).", "the guest's own crystal, relaxed in PBEsol, in our DFT code (2 atoms): 8 s on 8 vCPUs (AMD EPYC)."]}